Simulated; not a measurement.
{"formula": "Pd4Ag3Bi2", "space_group": "P-3m1", "property": "orbital make-up of the electronic states", "method": {"name": "r²SCAN, with Löwdin's projections of the states", "program": "our DFT code", "known_error": "In our tests on 61 crystals, our DFT code and VASP agreed within 0.05 eV on a centre and 1 point on a share nine times in ten, but another choice of orbitals often changes a share by 10 to 60% of itself, and typically moves a centre by 0.1 eV, or by 0.3 for an early metal's d and 0.7 for a metal's p."}, "notes": ["Our DFT code projects the states on free atoms' orbitals, made orthogonal by Löwdin's method, and our own script averages over energy, so counts and shares are approximate.", "A shell's centre is the mean energy of the middle 80% of its filled states, over all its element's atoms, and its marks are the means around their 10% and 90% points. Its count includes its share of the bonds, so a formally empty shell has one too.", "Energies are from the Fermi level, and states are counted down to −12 eV, or −17 for Bi 6s and Bi 6p. A shell may have gaps between its marks, so its centre is a mean and needn't be a level. Weight in a distant band can pull a mark far out, and the centre too.", "Densities of states are of both spins, and are converged to about 5%, except beside narrow peaks and in dips. Those at the Fermi level are averaged over about 0.1 eV, so beside a steep edge they take in its tail.", "The rest of the states lies in shells that aren't named, such as most elements' outer s, or in no orbital, as between the atoms. Most metals' empty p shells aren't projected on, so their neighbours' counts and shares take in part of that weight.", "These states are calculated without spin–orbit coupling, which would split Bi 6p."], "values": {"filled_shells": {"Pd 4d": {"electrons_per_atom": 9.5, "centre_eV": -2.67, "lower_mark_eV": -4.7, "upper_mark_eV": -1.3}, "Ag 4d": {"electrons_per_atom": 9.8, "centre_eV": -4.72, "lower_mark_eV": -5.7, "upper_mark_eV": -3.0}, "Bi 6s": {"electrons_per_atom": 1.8, "centre_eV": -11.24, "lower_mark_eV": -12.2, "upper_mark_eV": -3.0}, "Bi 6p": {"electrons_per_atom": 3.3, "centre_eV": -3.97, "lower_mark_eV": -6.1, "upper_mark_eV": -0.6}}, "states_at_the_fermi_level_per_eV_per_atom": 0.34, "mean_states_per_eV_per_atom_in_ranges_from_the_fermi_level": {"−1.5 to 0 eV": 0.56, "−0.3 to 0 eV": 0.36, "0 to 0.3 eV": 0.33, "0 to 1.5 eV": 0.29}, "shares_at_the_fermi_level_percent": {"Pd 4d": 35, "Bi 6p": 33, "Ag 4d": 5, "Bi 6s": 4, "the rest": 23}, "states_at_the_fermi_level_per_eV_per_atom_of_its_element": {"Pd 4d": 0.26, "Ag 4d": 0.05, "Bi 6s": 0.053, "Bi 6p": 0.5}}, "structure": {"cell": {"a": 4.639, "c": 8.754}, "sites": [["Pd", "2c", 0, 0, 0.3352], ["Pd", "2d", "1/3", "2/3", 0.1119], ["Ag", "1a", 0, 0, 0], ["Ag", "2d", "1/3", "2/3", 0.4454], ["Bi", "2d", "1/3", "2/3", 0.7842]], "relaxed_in": "r²SCAN", "starting_structure": "a calculated one from the Alexandria database"}, "ground_state": {"method": "r²SCAN", "program": "our DFT code", "energy_above_hull_meV_per_atom": 47, "magnetic_order": "none"}, "notes_on_the_results": {"notes": ["Within 1.5 eV of the Fermi level the density of states, per eV and atom and averaged over about 0.1 eV, is highest (1.22) at the lower end of that range. Within 1.5 eV of the Fermi level it is lowest (0.23) at +1.25 eV."]}, "run_times": {"this_property": ["Our DFT code, r²SCAN single point with density of states (9 atoms, 324 k-points, 2,048-point k-mesh for the density of states): 25 s on 16 vCPUs (Intel Xeon)."]}}